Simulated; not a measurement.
{"formula": "Pd8CuBi2", "space_group": "C2/m", "property": "plasma frequency and Fermi velocity", "method": {"name": "r²SCAN", "program": "The DFT code and BoltzTraP2 26.3.1", "known_error": "In our tests on 28 metals, its plasma frequencies missed the measured ones by 13% in the median and were mostly too high, most of all in the magnets Fe and FeSn, at 1.7 and 2.6 times the measured."}, "notes": ["BoltzTraP2 interpolated the bands from 6897 irreducible k-points. The sums over the Fermi surface are at 300 K, without spin–orbit coupling. The plasma frequency is Drude's, unscreened. All electrons are taken to have one mean free path λ, which isn't calculated. Correlations that make electrons heavier are left out."], "values": {"plasma_frequency_eV": 4.4, "rms_fermi_velocity_1e5_m_per_s": 5.12, "resistivity_times_mean_free_path_1e-16_ohm_m2": 13.9, "lowest_plasma_frequency_eV": 4.0, "highest_plasma_frequency_eV": 4.67, "resistivity_times_mean_free_path_along_best_axis_1e-16_ohm_m2": 12.9, "resistivity_times_mean_free_path_along_worst_axis_1e-16_ohm_m2": 16.1}, "structure": {"cell": {"a": 14.572, "b": 4.183, "c": 5.988, "beta": 100.26}, "sites": [["Pd", "4i", 0.0868, 0, 0.4434], ["Pd", "4i", 0.1705, 0, 0.9041], ["Pd", "4i", 0.2796, 0, 0.3596], ["Pd", "4i", 0.4599, 0, 0.2642], ["Cu", "2a", 0, 0, 0], ["Bi", "4i", 0.3556, 0, 0.8109]], "relaxed_in": "r²SCAN", "starting_structure": "a calculated one from the Alexandria database"}, "ground_state": {"method": "r²SCAN", "program": "dft", "energy_above_hull_meV_per_atom": 33, "magnetic_order": "none"}, "notes_on_the_results": {"notes": ["The plasma frequency is 4.67 eV at 3° from the normal to the ab plane, 4.51 along b and 4.00 at 3° from a, with a root mean square of 4.40. On their own k-mesh, these sums have 0.46 states per eV and atom at the Fermi level.", "The resistivity times λ is 12.9 × 10⁻¹⁶ Ω m² along b, 13.0 at 3° from the normal to the ab plane and 16.1 at 3° from a, with a harmonic mean of 13.9."]}, "run_times": {"this_property": ["r²SCAN single point with band energies, 19 runs (11 atoms, 288 k-points): from 13 s (bands at 137 k-points) to 49 s (bands at 862 k-points) on 16 vCPUs, summing to 7.8 min.", "BoltzTraP2, band interpolation and Boltzmann transport, 4 runs (11 atoms, 5 bands): from 5 s (137 irreducible k-points) to 35 s (2,507 irreducible k-points) on 4 vCPUs (AMD EPYC), summing to 53 s.", "BoltzTraP2, band interpolation and Boltzmann transport (11 atoms, 5 bands, 6,897 irreducible k-points): 2.0 min on 32 vCPUs (AMD EPYC).", "Together these used 3.2 vCPU-hours."]}}